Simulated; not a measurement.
{"formula": "Ba5Au4", "space_group": "P2_1/c", "property": "electric field gradients and quadrupole couplings", "method": {"name": "r²SCAN", "program": "dft", "known_error": "These runs use's own PAW data, which differ from the ground state's."}, "notes": ["The gradients are for atoms at rest. Vzz is the tensor's principal value of largest size. A coupling is the size of eQVzz/h, for the isotope's tabulated quadrupole moment Q (Stone, IAEA, INDC(NDS)-0833, 2021). A site's number counts its element's sites in the structure's order.", "Spin–orbit coupling is left out, which can move the gradients at and beside Au. In our tests it moved some heavy elements' by next to nothing, and Bi's in Bi₂Se₃ by over half."], "caution": "Some of these results are doubtful; see the notes after them.", "structure": {"cell": {"a": 8.757, "b": 8.708, "c": 8.895, "beta": 106.68}, "sites": [["Ba", "2a", 0, 0, 0], ["Ba", "4e", 0.2628, 0.1697, 0.7452], ["Ba", "4e", 0.2948, 0.6806, 0.9026], ["Au", "4e", 0.0033, 0.6202, 0.1187], ["Au", "4e", 0.4052, 0.0228, 0.1134]], "relaxed_in": "r²SCAN", "starting_structure": "a guess, made by putting other elements into another crystal's structure, and relaxing or resizing it with learned potentials"}, "values": {"sites": {"Ba1": {"Vzz_1e21_V_per_m2": -1.94, "asymmetry": 0.32, "isotope": "137Ba", "quadrupole_coupling_size_MHz": 11.1, "highest_NQR_line_MHz": 5.62}, "Ba2": {"Vzz_1e21_V_per_m2": 3.63, "asymmetry": 0.81, "isotope": "137Ba", "quadrupole_coupling_size_MHz": 20.7, "highest_NQR_line_MHz": 11.4}, "Ba3": {"Vzz_1e21_V_per_m2": 3.94, "asymmetry": 0.46, "isotope": "137Ba", "quadrupole_coupling_size_MHz": 22.5, "highest_NQR_line_MHz": 11.6}, "Au1": {"Vzz_1e21_V_per_m2": -13.2, "asymmetry": 0.95, "Vzz_axis": "towards a neighbouring Au", "isotope": "197Au", "quadrupole_coupling_size_MHz": 174, "highest_NQR_line_MHz": 99.5}, "Au2": {"Vzz_1e21_V_per_m2": 13.6, "asymmetry": 0.89, "Vzz_axis": "at 79° to its shortest bond (to Au)", "isotope": "197Au", "quadrupole_coupling_size_MHz": 180, "highest_NQR_line_MHz": 101}}}, "ground_state": {"method": "r²SCAN", "program": "dft", "energy_above_hull_meV_per_atom": 2, "magnetic_order": "none"}, "notes_on_the_results": {"notes": ["By Löwdin's projections in the DFT code, Au1's d orbitals hold 9.71 electrons, and dxy + dx²−y² − (dxz + dyz)/2 − dz² is 0.00, with z along the axis of Vzz; Au2's d orbitals hold 9.71 electrons, and dxy + dx²−y² − (dxz + dyz)/2 − dz² is +0.01, with z along the axis of Vzz. These counts move charge from anions to cations, so they compare only between sites with like neighbours, and to about 0.03 electron. A positive imbalance makes Vzz more positive, but uneven p orbitals, which aren't counted, often outweigh it.", "The gradient at Au1 and Au2 is less sure than the known error says. Those of linear gold(I) were 11 to 38% too small, and those of square-planar gold(III) up to 1.9 mm/s off, most of all where the measured one is near zero.", "At Ba1, Ba2 and Ba3, a coarser mesh of k-points may change the gradient by up to a quarter, or by 0.04 × 10²¹ V/m² where it is small.", "Where the asymmetry is near 1, Vzz's sign and axis say little."]}, "run_times": {"this_property": ["r²SCAN single point with electric field gradients (18 atoms, 280 k-points): 3.1 min on 16 vCPUs (Intel Xeon).", "r²SCAN single point with electric field gradients on a coarser k-mesh as a check (18 atoms, 144 k-points): 3.3 min on 4 vCPUs (Intel Xeon).", "r²SCAN single point (18 atoms, 144 k-points): 95 s on 16 vCPUs (Intel Xeon).", "Together these used 89 vCPU-minutes."]}}